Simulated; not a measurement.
{"formula": "Y2ZnGa", "space_group": "P4/mmm", "property": "relaxed structure and formation energy", "method": {"name": "r²SCAN", "program": "dft", "known_error": "On alloys and other crystals with few anions or none in our tests, it missed measured formation enthalpies by 0.05 eV per atom and volumes by 1.5% on average. Its competing phases and elements may have used any of our builds. Put on one zero, their energies agreed within 0.13 meV per atom in nine of ten, but about one magnetic run in fifty ended in another state."}, "notes": ["A learned potential took the relaxation's first steps, and DFT finished it. No distortion of lower symmetry was looked for, except any that an order of spins or orbitals brings, so the crystal may be unstable against one.", "The hull is built from a list of measured and predicted phases of these elements, in the same method. Most of those were relaxed by a learned potential and then loosely by DFT, which in a few left the potential's cell as it was.", "In our tests the cohesive energies of 22 transition metals missed by 0.4 eV per atom on average, and a compound carries its elements' errors in proportion.", "The states at the Fermi level are averaged over about 0.1 eV.", "The formation energy is relative to hcp Y (ferromagnetic in r²SCAN, unlike the real metal; the moments lower that metal by about 40 meV per Y atom), hcp Zn and α-Ga."], "values": {"formation_energy_eV_per_atom": -0.536, "energy_above_hull_meV_per_atom": 42, "cohesive_energy_eV_per_atom": 3.67, "band_gap_eV": 0.0, "states_at_fermi_level_per_eV_per_atom": 0.6, "unenhanced_sommerfeld_coefficient_mJ_per_K2_per_mol_of_atoms": 1.41, "density_g_per_cm3": 5.73, "volume_Å3_per_atom": 22.65, "magnetic_order": "none", "dimensions_of_bonding": 3, "is_polar": false, "nearest_neighbours_Å": {"Y–Zn": 3.08, "Y–Ga": 3.09}, "neighbours": {"Y": "4 Zn at 3.08 Å, 4 Ga at 3.09 Å and 6 Y (1 at 3.55, 4 at 3.56 and 1 at 3.58 Å)", "Zn": "8 Y at 3.08 Å [cube]", "Ga": "8 Y at 3.09 Å [cube]"}, "shortest_distances_of_other_pairs_Å": {"Zn–Zn": 3.56, "Ga–Ga": 3.56, "Zn–Ga": 3.57}, "lowest_mixture_of_other_formulas": [{"formula": "Y3Ga2", "space_group": "I4/mcm", "share_of_atoms": 0.625, "formation_energy_eV_per_atom": -0.653, "structure_is_from": "the Materials Project"}, {"formula": "YZn2", "space_group": "Imma", "share_of_atoms": 0.375, "formation_energy_eV_per_atom": -0.453, "structure_is_by_analogy": true}], "energy_above_that_mixture_meV_per_atom": 42}, "structure": {"cell": {"a": 3.565, "c": 7.131}, "sites": [["Y", "2g", 0, 0, 0.2487], ["Zn", "1c", 0.5, 0.5, 0], ["Ga", "1d", 0.5, 0.5, 0.5]], "relaxed_in": "r²SCAN", "before_relaxation": {"source": "a calculated one from the Alexandria database", "space_group": "P4/mmm", "cell": {"a": 3.583, "c": 7.149}, "sites": [["Y", "2g", 0, 0, 0.2488], ["Zn", "1c", 0.5, 0.5, 0], ["Ga", "1d", 0.5, 0.5, 0.5]]}}, "notes_on_the_results": {"notes": ["Another structure of this formula, one from the Materials Project in space group Fm-3m, lies 13 meV per atom below the crystal. That structure has a formation energy of −0.548 eV per atom and 22.6 Å³ per atom, and is listed with 4 atoms in its primitive cell. On its own mesh of k-points, that structure's gap is zero in r²SCAN.", "No lower state came from starting with parallel or opposed spins."]}, "run_times": {"relaxation_and_ground_state": ["The learned potential PET-MAD, first guess at the structure, which DFT may not use (4 atoms): 11 s on 4 vCPUs (AMD EPYC).", "r²SCAN single point, 12 runs: from 6 s (4 atoms, 400 k-points, light settings) to 13 s (8 atoms, 196 k-points, spin-polarised, light settings) on 4 vCPUs (AMD EPYC), summing to 1.9 min.", "r²SCAN relaxation (4 atoms, 432 k-points, 4 steps): 10 s on 4 vCPUs (AMD EPYC).", "r²SCAN relaxation (4 atoms, 2,366 k-points, 4 steps): 10 s on 16 vCPUs (AMD EPYC).", "r²SCAN single point with band energies (4 atoms, 486 k-points, bands at 234 k-points): 13 s on 4 vCPUs (AMD EPYC).", "Together these used 13 vCPU-minutes."]}}